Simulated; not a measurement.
{"series": "A radical breaks one of a surface atom's bonds (the etchant: X; the surface: Ge(110), with one H on each top Ge atom; the site: 1; the bond: to *Ge (a back bond); the atom's end groups: X₂; the atom's bonds to the solid: 2; the atom that the radical attacks: the reacting one; the earlier steps: 1 × HX)", "what_changes": "the halogen X", "about": "These values are gathered from the members' own records, and the series may have further members that aren't given here. A pair of members is compared in the methods that have both. The methods disagree on it if two put it in opposite orders, each by more than any stated margin, and it's otherwise too close to tell if one is within that margin. Signs are counted likewise. A percentage is null where the mean size is within the margin. Agreement between methods doesn't show that they're right.", "quantities": [{"quantity": "the largest rise on the whole way from the reactants to the products, any desorption included, in eV", "methods_and_checks": [{"for": ["F", "Cl", "I"], "about": "Plane-wave PAW DFT on slabs in the DFT code, with no zero-point terms. A learned potential proposed the structures, r²SCAN+rVV10 converged them, and any other method is a single point on those. For five abstractions of H from silanes and germane by H or Br atoms in the gas, whose measured activation energies are 0.03 to 0.22 eV, r²SCAN+rVV10 and HSE06-D3(BJ) gave no barrier, and CCSD(T) on r²SCAN+rVV10's paths was 67% too low, so all missed our mark. The highest step of one atom's removal didn't predict the measured activation energies of eight whole etches of Si and SiO₂, and missed our mark. Three of those, all by halogens or their atoms, had a stage for which no path to a stable product was found, and the other five were off by 0.8 eV on average (about 80%). RPBE has no dispersion term, so can put a state that dispersion binds, as it does a large adsorbed molecule, far too high. The methods' agreement is therefore also counted without it."}, {"for": ["Br"], "about": "Plane-wave PAW DFT on slabs in the DFT code, with no zero-point terms. A learned potential proposed the structures, r²SCAN+rVV10 converged them, and any other method is a single point on those. For five abstractions of H from silanes and germane by H or Br atoms in the gas, whose measured activation energies are 0.03 to 0.22 eV, r²SCAN+rVV10 and HSE06-D3(BJ) gave no barrier, and CCSD(T) on r²SCAN+rVV10's paths was 67% too low, so all missed our mark. The highest step of one atom's removal didn't predict the measured activation energies of eight whole etches of Si and SiO₂, and missed our mark. Three of those, all by halogens or their atoms, had a stage for which no path to a stable product was found, and the other five were off by 0.8 eV on average (about 80%). RPBE has no dispersion term, so can put a state that dispersion binds, as it does a large adsorbed molecule, far too high. The methods' agreement is therefore also counted without it. A value “on a cluster” is a hybrid's on the slab, corrected to the named method on a cluster that is cut from it, and so isn't independent of that hybrid's."}], "members": [{"member": "F", "note": "No saddle was found. Its own record lists a doubt. Earlier steps pressed their atoms into a tight place, and the value includes the relief of any strain there.", "r²SCAN+rVV10": 0.0}, {"member": "Cl", "note": "No saddle was found. Its own record lists a doubt. Earlier steps pressed their atoms into a tight place, and the value includes the relief of any strain there. Its path was found by leading the etchant in along one line, and a free one may react elsewhere first.", "r²SCAN+rVV10": 0.0}, {"member": "Br", "note": "No saddle was found. Its own record lists a doubt. Earlier steps pressed their atoms into a tight place, and the value includes the relief of any strain there. Its path was found by leading the etchant in along one line, and a free one may react elsewhere first.", "r²SCAN+rVV10": 0.0}, {"member": "I", "note": "No path was found. Earlier steps pressed their atoms into a tight place, and the value includes the relief of any strain there. In r²SCAN+rVV10 a rough line to a product, with no converged saddle, rose by 0.34 eV, before any desorption."}]}, {"quantity": "the reaction energy, in eV", "methods_and_checks": [{"for": ["F", "Cl", "I"], "about": "Plane-wave PAW DFT on slabs in the DFT code, with no zero-point terms. A learned potential proposed the structures, r²SCAN+rVV10 converged them, and any other method is a single point on those. For five abstractions of H from silanes and germane by H or Br atoms in the gas, whose measured activation energies are 0.03 to 0.22 eV, r²SCAN+rVV10 and HSE06-D3(BJ) gave no barrier, and CCSD(T) on r²SCAN+rVV10's paths was 67% too low, so all missed our mark. The highest step of one atom's removal didn't predict the measured activation energies of eight whole etches of Si and SiO₂, and missed our mark. Three of those, all by halogens or their atoms, had a stage for which no path to a stable product was found, and the other five were off by 0.8 eV on average (about 80%). RPBE has no dispersion term, so can put a state that dispersion binds, as it does a large adsorbed molecule, far too high. The methods' agreement is therefore also counted without it."}, {"for": ["Br"], "about": "Plane-wave PAW DFT on slabs in the DFT code, with no zero-point terms. A learned potential proposed the structures, r²SCAN+rVV10 converged them, and any other method is a single point on those. For five abstractions of H from silanes and germane by H or Br atoms in the gas, whose measured activation energies are 0.03 to 0.22 eV, r²SCAN+rVV10 and HSE06-D3(BJ) gave no barrier, and CCSD(T) on r²SCAN+rVV10's paths was 67% too low, so all missed our mark. The highest step of one atom's removal didn't predict the measured activation energies of eight whole etches of Si and SiO₂, and missed our mark. Three of those, all by halogens or their atoms, had a stage for which no path to a stable product was found, and the other five were off by 0.8 eV on average (about 80%). RPBE has no dispersion term, so can put a state that dispersion binds, as it does a large adsorbed molecule, far too high. The methods' agreement is therefore also counted without it. A value “on a cluster” is a hybrid's on the slab, corrected to the named method on a cluster that is cut from it, and so isn't independent of that hybrid's."}], "members": [{"member": "F", "note": "Its own record lists a doubt. Earlier steps pressed their atoms into a tight place, and the value includes the relief of any strain there.", "r²SCAN+rVV10": -3.52, "HSE06-D3(BJ)": -3.35, "rev-vdW-DF2": -3.75, "RPBE": -3.65}, {"member": "Cl", "note": "Its own record lists a doubt. Earlier steps pressed their atoms into a tight place, and the value includes the relief of any strain there.", "r²SCAN+rVV10": -2.69, "HSE06-D3(BJ)": -2.56, "rev-vdW-DF2": -2.72, "RPBE": -2.81}, {"member": "Br", "note": "Its own record lists a doubt. Earlier steps pressed their atoms into a tight place, and the value includes the relief of any strain there.", "r²SCAN+rVV10": -2.41, "HSE06-D3(BJ)": -2.28, "rev-vdW-DF2": -2.39, "RPBE": -2.4, "ωB97M-V on a cluster": -2.24}, {"member": "I", "note": "Its own record lists a doubt. Earlier steps pressed their atoms into a tight place, and the value includes the relief of any strain there.", "r²SCAN+rVV10": -2.1, "HSE06-D3(BJ)": -2.06, "rev-vdW-DF2": -2.07, "RPBE": -1.98}], "agreement": {"margin": 0.03, "all methods but RPBE and ωB97M-V on a cluster": {"on_each_member's_sign": {"agree": 4, "disagree": 0}, "on_each_pair's_order": {"agree": 6, "disagree": 0}}, "all methods": {"on_each_member's_sign": {"agree": 4, "disagree": 0}, "on_each_pair's_order": {"agree": 6, "disagree": 0}}, "HSE06-D3(BJ) against r²SCAN+rVV10": {"on_each_member's_sign": {"agree": 4, "disagree": 0}, "on_each_pair's_order": {"agree": 6, "disagree": 0}, "mean_difference": 0.118, "mean_absolute_difference_as_percent_of_the_mean_size": 4.4, "mean_absolute_difference_in_changes_between_members_as_percent_of_their_mean_size": 8.6}, "rev-vdW-DF2 against r²SCAN+rVV10": {"on_each_member's_sign": {"agree": 4, "disagree": 0}, "on_each_pair's_order": {"agree": 6, "disagree": 0}, "mean_difference": -0.0525, "mean_absolute_difference_as_percent_of_the_mean_size": 2.9, "mean_absolute_difference_in_changes_between_members_as_percent_of_their_mean_size": 18.3}, "RPBE against r²SCAN+rVV10": {"on_each_member's_sign": {"agree": 4, "disagree": 0}, "on_each_pair's_order": {"agree": 6, "disagree": 0}, "mean_difference": -0.03, "mean_absolute_difference_as_percent_of_the_mean_size": 3.5, "mean_absolute_difference_in_changes_between_members_as_percent_of_their_mean_size": 19.4}}}]}